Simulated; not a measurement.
{"formula": "CuSn3As4", "space_group": "Pmn2_1", "property": "relaxed structure and formation energy", "method": {"name": "r²SCAN+rVV10", "program": "dft"}, "notes": ["A learned potential took the relaxation's first steps, and DFT finished it. No distortion of lower symmetry was looked for, except any that an order of spins or orbitals brings, so the crystal may be unstable against one.", "The values with spin–orbit coupling rest on a further run, with no atom moved. All the others leave it out.", "The hull is built from a list of measured and predicted phases of these elements, in the same method. Most of those were relaxed by a learned potential and then loosely by DFT, which in a few left the potential's cell as it was.", "In our tests the cohesive energies of 22 transition metals missed by 0.4 eV per atom on average, and a compound carries its elements' errors in proportion.", "The states at the Fermi level are averaged over about 0.1 eV.", "A label such as Sn1 counts that element's sites, in the structure's order.", "Our list of phases has no other structure of this formula, so none was compared."], "values": {"formation_energy_eV_per_atom": -0.026, "energy_above_hull_meV_per_atom": 68, "cohesive_energy_eV_per_atom": 3.37, "band_gap_eV": 0.0, "states_at_fermi_level_per_eV_per_atom": 0.28, "unenhanced_sommerfeld_coefficient_mJ_per_K2_per_mol_of_atoms": 0.67, "density_g_per_cm3": 5.69, "volume_Å3_per_atom": 26.25, "magnetic_order": "none", "formation_energy_with_spin_orbit_eV_per_atom": -0.023, "band_gap_with_spin_orbit_eV": 0.0, "states_at_fermi_level_with_spin_orbit_per_eV_per_atom": 0.28, "dimensions_of_bonding": 3, "is_polar": true, "nearest_neighbours_Å": {"Cu–As": 2.36, "Sn–As": 2.64}, "neighbours": {"Cu": "4 As (1 at 2.36 and 3 at 2.37 Å) [CuAs₄ tetrahedron, angles 106 to 116°]", "Sn1": "4 As (1 at 2.66, 1 at 2.67 and 2 at 2.70 Å) [SnAs₄, with angles of 102, 106, 108 and 129°]", "Sn2": "4 As (1 at 2.64, 2 at 2.65 and 1 at 2.66 Å) [SnAs₄ tetrahedron, angles 106 to 114°]", "As1": "1 Cu at 2.36 Å and 3 Sn (2 at 2.65 and 1 at 2.66 Å)", "As2": "1 Cu at 2.37 Å and 3 Sn (2 at 2.66 and 1 at 2.67 Å)", "As3": "1 Cu at 2.37 Å and 3 Sn (1 at 2.64, 1 at 2.65 and 1 at 2.70 Å)"}, "lowest_mixture_of_other_formulas": [{"formula": "CuSn2As3", "space_group": "Cc", "share_of_atoms": 0.75, "formation_energy_eV_per_atom": -0.093, "structure_is_from": "Alexandria"}, {"formula": "SnAs", "space_group": "I4mm", "share_of_atoms": 0.25, "formation_energy_eV_per_atom": -0.094, "structure_is_by_analogy": true}], "energy_above_that_mixture_meV_per_atom": 68}, "structure": {"cell": {"a": 8.894, "b": 6.991, "c": 6.755}, "sites": [["Cu", "2a", 0, 0.1741, 0], ["Sn", "2a", 0, 0.8147, 0.4931], ["Sn", "4b", 0.2492, 0.3257, 0.492], ["As", "2a", 0, 0.1695, 0.3492], ["As", "2a", 0, 0.8538, 0.886], ["As", "4b", 0.226, 0.313, 0.8833]], "relaxed_in": "r²SCAN+rVV10", "before_relaxation": {"source": "a calculated one from the Alexandria database", "space_group": "Pmn2_1", "cell": {"a": 8.778, "b": 7.272, "c": 6.969}, "sites": [["Cu", "2a", 0, 0.1679, 0], ["Sn", "2a", 0, 0.8179, 0.4909], ["Sn", "4b", 0.2496, 0.3305, 0.4908], ["As", "2a", 0, 0.1649, 0.3441], ["As", "2a", 0, 0.8586, 0.8812], ["As", "4b", 0.2228, 0.3172, 0.8773]]}}, "notes_on_the_results": {"notes": ["Through its 4 As, Cu shares corners with 12 Sn. Through its 4 As, each Sn shares corners with 4 Cu and 8 Sn (Sn–As–Sn 99 to 114°).", "The formation energy is relative to fcc Cu, grey Sn and grey As.", "No moments survive from a start with parallel spins.", "Its electrons could fill whole bands, but these overlap the next by at least 1.66 eV."], "on_the_method": {"known_error": "On compounds with a large volume per atom in our tests, it missed measured formation enthalpies by 0.06 eV per atom and volumes by 1.7% on average. Its competing phases and elements may have used any of our builds. Put on one zero, their energies agreed within 0.13 meV per atom in nine of ten, but about one magnetic run in fifty ended in another state."}}, "run_times": {"relaxation_and_ground_state": ["The learned potential PET-MAD, first guess at the structure, which DFT may not use (16 atoms): 16 s on 4 vCPUs (AMD EPYC).", "r²SCAN+rVV10 single point, 2 runs (16 atoms): 36 s (72 k-points, light settings) and 38 s (24 k-points, spin-polarised) on 4 vCPUs (Intel Xeon).", "r²SCAN+rVV10 single point, 2 runs (16 atoms): 17 s (72 k-points, spin-polarised, light settings) and 32 s (200 k-points) on 16 vCPUs (Intel Xeon).", "r²SCAN+rVV10 relaxation (16 atoms, 96 k-points, 10 steps): 53 s on 16 vCPUs (Intel Xeon).", "r²SCAN+rVV10 single point with band energies (16 atoms, 120 k-points, bands at 126 k-points): 52 s on 16 vCPUs (Intel Xeon).", "r²SCAN+rVV10 single point with density of states (16 atoms, 54 k-points, 432-point k-mesh for the density of states): 38 s on 16 vCPUs (Intel Xeon).", "r²SCAN+rVV10+SOC single point with density of states (16 atoms, 54 k-points, 432-point k-mesh for the density of states): 2.6 min on 16 vCPUs (Intel Xeon).", "Together these used 99 vCPU-minutes."]}}